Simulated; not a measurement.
{"formula": "Ti3NbN4", "space_group": "Pm-3m", "property": "dilute substitutional solute", "of": {"solute": "Si"}, "method": {"name": "r²SCAN supercell, relaxed in a fixed cell and corrected for its strain", "program": "dft", "known_error": "In pure non-magnetic metals, plain r²SCAN missed 22 measured heats of solution by 0.13 eV on average and up to 0.5, 32 changes of volume by 0.6 Å³ and up to 3.8, with transition metals' the worst, and 18 bindings with a vacancy by 0.07 eV and up to 0.2, and all three heats at saturation were 0.3 to 0.7 eV too high; no compound was checked."}, "notes": ["One atom of Si took the place of one of Nb or Ti or N in a supercell of 72 atoms that repeats every 9.6 Å, and the atoms were relaxed in the fixed cell. Each of four unlike sites was calculated.", "No site between the atoms was calculated. Each relaxation kept its starting symmetry, so a lower form with less would have been missed. Zero-point motion and the entropy of vibrations are left out.", "An element's sites are numbered in the order in which the structure lists them."], "caution": "Some of these results are doubtful; see the notes after them.", "values": {"replaces": "Nb", "heat_of_solution_from_its_element_eV": 0.31, "chemical_potential_of_the_replaced_atom_for_that_heat_from_its_element_eV": -1.65, "heat_of_solution_at_saturation_eV": 1.66, "change_of_volume_Å3_per_solute_atom": -6.8}, "structure": {"cell": {"a": 4.285}, "sites": [["Ti", "3c", 0, 0.5, 0.5], ["Nb", "1a", 0, 0, 0], ["N", "1b", 0.5, 0.5, 0.5], ["N", "3d", 0.5, 0, 0]], "relaxed_in": "r²SCAN", "starting_structure": "an ordered model of a disordered alloy, made by putting other elements into a structure from the Materials Project or the Crystallography Open Database and relaxing it with the learned potential PET-OMat"}, "ground_state": {"method": "r²SCAN", "program": "dft", "energy_above_hull_meV_per_atom": 61, "magnetic_order": "none"}, "notes_on_the_results": {"notes": ["Its heat of solution on Nb is 0.31 eV, counted from Si (space group Fd-3m). That is for the growth of the host that favours the solute most, with a chemical potential, counted from the element at 0 K, of −1.65 eV for Nb, in equilibrium with N₂ gas at 1000 K and 1 bar and solid TiN from the Materials Project. It would be 1.03 eV on Ti, 3.94 eV on N1 and 4.47 eV on N2, in the growth that favours each. So those differences aren't site preferences. In a growth in which the host is poorest in Nb, the Si prefers the site of Nb to that of Ti by 0.73 eV. In a growth in which the host is poorest in Ti, the Si prefers the site of Nb to that of Ti by 0.73 eV. In a growth in which the host is poorest in N, the Si prefers the site of Nb to that of Ti by 0.73 eV. At saturation the heat on Nb is 1.66 eV, with chemical potentials, counted from the elements at 0 K, of −0.55 eV for Si and −0.85 eV for Nb, in equilibrium with solid TiN from the Materials Project, solid Si₃N₄ from the Materials Project and solid Nb₅Si₃ from the Materials Project. The higher that is, the less dissolves. The host lies 61 meV per atom above its competing phases, which set the chemical potentials. Its own atoms' are on average that much higher, and one element's may be several times that, which would shift the heats.", "Relaxing moves the nearest atoms: 6 N by 0.20 Å inwards on average. By the cell's stress and the host's bulk modulus, each atom of Si would shrink the crystal by 6.8 Å³, or 70% of a mean atom's volume. For the fixed cell's strain, 0.04 eV has been taken off its energy there. For so large a misfit, larger cells changed the heats by up to 0.2 eV in our tests. No moment was put on the solute."]}, "run_times": {"this_property": ["Choice of a supercell: 3 s on 16 vCPUs (Intel Xeon).", "r²SCAN single point, 11 runs: from 18 s (8 atoms, 1,944 k-points) to 5.5 min (72 atoms, 6×6×6 k-mesh) on 16 vCPUs (AMD EPYC), summing to 15 min.", "r²SCAN relaxation in a fixed cell, 8 runs (72 atoms, 3×3×3 k-mesh): from 21 s (4 steps) to 65 s (6 steps) on 16 vCPUs (AMD EPYC), summing to 5.4 min.", "Together these used 5.4 vCPU-hours.", "Its runs, timed or not, include those on the perfect crystal, but not any shared ones behind its elements' energies and its competing phases."]}}